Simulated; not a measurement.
{"property": "XPS core-level shifts at a defect", "host": "litharge-type SnO", "formula": "SnO", "space_group": "P4/nmm", "defect": "a vacancy of O next to a vacancy of Sn", "symbol": "v_O–v_Sn(0)", "charge": 0, "series": ["Core-level shifts of the host's atoms around native defects in litharge-type SnO"], "method": "Every value is calculated by DFT, and not measured, in the plane-wave PAW program VASP 6.6.1. The cell has 120 sites, on a lattice from r²SCAN in our DFT code, with one mean-value k-point, a cutoff of 410 eV and the PAW files O and Sn_d. The start is the lowest state of this charge in an earlier search of many sites, shapes and spins, in r²SCAN and HSE06. Its relaxation is in the meta-GGA r²SCAN, as a closed shell. That state's bonds, charges and core levels are used to choose at most three atoms, within 5.5 Å of the defect. On that structure, r²SCAN, the screened hybrid HSE06 and the GGA PBEsol give each one's binding energy as the difference of two total energies (ΔSCF), without and with a whole core hole. Its electron leaves the cell, the valence electrons relax, and the atoms and the other core electrons are held. The hole has no spin, and there is no spin–orbit coupling. Such an energy holds a constant of the PAW file, so only its shift is given, from a reference in the same supercell. Our own code aligns each cell with the perfect one by its far atoms' core levels, and takes out the potential of a charged defect's images, as Kumagai and Oba's point charges (Phys. Rev. B 89, 195205) in the crystal's calculated static permittivity. Bader charges are from critic2, with the smooth valence density summed in the whole density's basins, so they can differ from all-electron ones. The warm-ups start from neutral atoms' density, which in a charged cell draws a harmless warning from VASP's mixer (BRMIX).", "definitions": "A positive shift is to a higher binding energy. It's that between two peaks of one sample, with one Fermi level, in the limit of few defects. A defect that moves the Fermi level also moves all the peaks together, which isn't counted. A charged defect's own potential is counted, with no screening by free carriers or by a nearby defect of the other sign. The initial-state part is from the Kohn–Sham core level in the ground state, and the screening part is the rest, which is negative where the electrons screen the hole better than at the reference. The final state is the one that an SCF with a closed shell reached, and there are no satellites, widths or intensities. Few atoms lie beside a dilute defect, so a shift doesn't show that its peak could be seen. A small v is a vacancy.", "lab_check": "This method missed its lab check, whose mark was a mean miss of 25%. On 36 shifts of a host's atom with one or two known bonds changed, r²SCAN's mean miss was 0.63 eV, or 56% of the measured shifts' mean size (59% in HSE06 and 52% in PBEsol). Of the 34 that were measured at 0.3 eV or more, it gave 33 the right sign and 1 almost no shift, but it gave the smaller shift of Si–H in silicon the wrong sign. All are lines of O, C, Si, Ge or As, so no metal's line was checked, and none was measured at a lone defect in a bulk crystal. They are of the same bond at a surface, at an interface or in a film, where its strain, screening and charge differ. Our shift was too large in 13 of the 14 where our defect was charged (mostly O–H), and too small in 15 of the 22 where it was neutral. On 6 shifts between two forms of a guest, mostly in heavily doped or implanted samples, r²SCAN's mean miss was 2.55 eV (89%), with every sign right. Most of that miss is from two shifts in SiO₂ between forms of opposite charge, which it made about 2.5 times too large.", "known_error": "In our tests in r²SCAN, a cell about twice as large moved 35 shifts at 16 charged defects by a mean 0.02 eV (1.5% of their mean size) and at most 0.08, and 12 shifts at 6 neutral ones by a mean 0.04 eV (6%) and at most 0.15, at a deep defect in silicon. A cutoff of 600 eV with harder PAW files for the light elements moved 20 shifts by a mean 0.01 eV (0.7%). Like atoms' core levels in the perfect cells differ by up to 0.04 eV, and mostly by under 0.01, so a shift of under 0.1 eV means little. Searching 61 defects again, with three times the random moves, found a lower state at 7 of their 183 stable charges (4%).", "lines": [{"line": "Sn 3d", "atom": "Sn18", "which": "the Sn whose bonds the defect changes most, or one of several such, which is on or near a site of its own, 4.3 Å from the nearest part of the defect", "neighbours_in_r²SCAN": "4 O at 2.13 to 2.47 Å", "Bader_charge_in_r²SCAN_e": 1.3, "against": "the line of Sn in the perfect crystal", "shift_eV": {"r²SCAN": 0.12, "HSE06": 0.13, "PBEsol": 0.11}, "agreement_between_methods": "The three methods agree on the sign. They span 0.02 eV, or 17% of their mean size.", "parts_in_r²SCAN_eV": {"initial_state": 0.13, "screening": -0.01}, "alignment_and_images_included_in_r²SCAN_eV": -0.2, "reference_sites_in_r²SCAN": [{"neighbours": "4 O at 2.23 Å", "Bader_charge_e": 1.32}]}, {"line": "O 1s", "atom": "O8", "which": "the O whose bonds the defect changes most, or one of several such, which is on or near a site of its own, 2.5 Å from the nearest part of the defect", "neighbours_in_r²SCAN": "3 Sn at 2.09 to 2.13 Å", "Bader_charge_in_r²SCAN_e": -1.28, "against": "the line of O in the perfect crystal", "shift_eV": {"r²SCAN": -0.37, "HSE06": -0.37, "PBEsol": -0.36}, "agreement_between_methods": "The three methods agree on the sign. They span 0.01 eV, or 3% of their mean size.", "parts_in_r²SCAN_eV": {"initial_state": -0.54, "screening": 0.17}, "alignment_and_images_included_in_r²SCAN_eV": -0.2, "reference_sites_in_r²SCAN": [{"neighbours": "4 Sn at 2.23 Å", "Bader_charge_e": -1.32}]}, {"line": "Sn 3d", "atom": "Sn12", "which": "of the Sn at and around the defect, the one with the largest initial-state shift, which is on or near a site of its own, 3.8 Å from the nearest part of the defect", "neighbours_in_r²SCAN": "4 O at 2.09 to 2.32 Å", "Bader_charge_in_r²SCAN_e": 1.32, "against": "the line of Sn in the perfect crystal", "shift_eV": {"r²SCAN": -0.23, "HSE06": -0.24, "PBEsol": -0.21}, "agreement_between_methods": "The three methods agree on the sign. They span 0.03 eV, or 13% of their mean size.", "parts_in_r²SCAN_eV": {"initial_state": -0.25, "screening": 0.02}, "alignment_and_images_included_in_r²SCAN_eV": -0.2, "reference_sites_in_r²SCAN": [{"neighbours": "4 O at 2.23 Å", "Bader_charge_e": 1.32}]}], "structure_in_r²SCAN": {"shape": "A 4-fold site of Sn is empty. A 4-fold site of O is empty. The two empty sites are 2.22 Å apart.", "largest_force_eV_per_Å": 0.03, "triplet_above_the_closed_shell_at_this_structure_and_k_point_eV": 0.81, "nearest_and_most_shifted_atoms": {"columns": "atom, x, y and z (Å from the defect's middle), Bader charge (e), and initial-state shift (eV; O 1s and Sn 3d) from its own site in the perfect crystal, or for one of the defect's own atoms from its reference", "rows": ["O1 -1.662 2.541 -0.516 -1.32 +0.03", "O2 1.652 2.615 -0.533 -1.31 +0.06", "Sn3 -2.069 0.828 -1.778 +1.26 +0.06", "Sn4 -0.011 2.944 0.761 +1.25 +0.08", "O5 -2.090 -0.946 -0.646 -1.28 -0.34", "Sn6 2.064 0.899 -1.836 +1.25 +0.04", "O7 2.091 -0.871 -0.727 -1.28 -0.40", "O8 0.094 -3.061 -0.722 -1.28 -0.54", "Sn9 -1.798 -2.822 -1.667 +1.33 -0.22", "Sn10 1.934 -2.798 -1.697 +1.33 -0.24", "Sn11 1.852 0.902 3.236 +1.32 -0.04", "Sn12 0.058 -4.709 0.570 +1.32 -0.25", "Sn13 -1.899 0.906 3.235 +1.32 -0.02", "Sn14 1.928 -2.854 3.212 +1.33 +0.00", "Sn15 -1.938 -2.879 3.193 +1.32 +0.01", "Sn16 3.788 -0.904 0.554 +1.31 -0.11", "O17 -0.028 4.748 -0.394 -1.32 +0.24", "Sn18 -1.829 4.701 -1.710 +1.30 +0.13", "O19 -1.954 -4.713 -0.472 -1.31 -0.21"]}, "primitive_cell_Å": ["3.8079 0.0000 0.0000", "0.0000 3.8079 0.0000", "0.0000 0.0000 4.9387"], "supercell_matrix": [[-1, -2, 2], [2, 1, 2], [-2, 3, 0]], "nearest_image_Å": 13}, "run_times": ["r²SCAN relaxation in VASP, with core levels and a triplet's single point (118 atoms): 1,185 s on 16 vCPUs (AMD EPYC).", "r²SCAN relaxation of the perfect cell in VASP, with core levels (120 atoms): 358 s on 16 vCPUs (Intel Xeon).", "r²SCAN single point in VASP, and its Bader charges in critic2, 2 runs (118 to 120 atoms): 245 to 309 s each on 16 vCPUs (AMD EPYC).", "r²SCAN single points without a core hole and with each, in VASP, from a semilocal warm-up, 3 runs (118 to 120 atoms): 776 to 1,772 s each on 16 vCPUs (AMD EPYC, Intel Xeon).", "HSE06 single point without a core hole, in VASP, from a semilocal warm-up, 2 runs (118 to 120 atoms): 1,122 to 1,771 s each on 16 vCPUs (AMD EPYC).", "HSE06 single point with a core hole, in VASP, from a semilocal warm-up, 5 runs (118 to 120 atoms): 1,166 to 1,562 s each on 16 vCPUs (AMD EPYC, Intel Xeon).", "PBEsol single points without a core hole and with each, in VASP, from a semilocal warm-up, 3 runs (118 to 120 atoms): 269 to 676 s each on 16 vCPUs (Intel Xeon).", "PBEsol single point without a core hole, in VASP, from a semilocal warm-up (120 atoms): 191 s on 16 vCPUs (AMD EPYC)."]}